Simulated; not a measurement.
{"formula": "TlBiCo2Cl8", "space_group": "R-3", "property": "magnetic ground state among collinear orders", "method": {"name": "r²SCAN+U+rVV10 (U = 2.3 eV on Co)", "program": "dft", "known_error": "On oxides and halides with a U in our tests, it told rightly whether a magnet has a net moment or is an antiferromagnet in 158 of 184, missed measured ordered moments by 0.3 μB on average, and gave an order to 10 of 11 that really have none. Its competing phases and elements may have used any of our builds. Put on one zero, their energies agreed within 0.13 meV per atom in nine of ten, but about one magnetic run in fifty ended in another state."}, "notes": ["The moments are spins alone, and a site's is that within a sphere whose radius is about 0.4 of its atom's shortest bond.", "A label such as Cl1 counts that element's sites, in the structure's order.", "The values with spin–orbit coupling rest on a further run, with no atom moved and the spins started along c. All the others leave it out.", "In our tests on five chlorides and bromides, the gap in r²SCAN with a U was up to 1.5 eV too narrow.", "With spin–orbit coupling a gap in r²SCAN+U+rVV10 is usually too narrow, so it needn't be nearer the real one than the gap without."], "caution": "Some of these results are doubtful; see the notes after them.", "values": {"magnetic_order": "antiferromagnetic", "kind_of_order_is_decided_in_this_method": true, "net_moment_μB_per_formula_unit": 0.0, "site_moments_μB": {"Co": [2.55, -2.55], "Cl1": [0.07, -0.07], "Cl2": [0.04, -0.04]}, "with_spin_orbit": {"sizes_of_spin_moments_μB": {"Co": 2.55}}, "without_it_on_the_same_k_points": {"sizes_of_spin_moments_μB": {"Co": 2.55}}, "list_of_orders": [{"order": "spins opposed in none of the Co–Co pairs at 5.67 Å and all at 5.96 Å", "energy_meV_per_magnetic_atom": -0.6}, {"order": "the ground state's order (spins opposed in all of the Co–Co pairs at 5.67 Å and all at 5.96 Å)", "energy_meV_per_magnetic_atom": -0.6}, {"order": "spins opposed in 1/3 of the Co–Co pairs at 5.67 Å and 1/3 at 5.96 Å", "energy_meV_per_magnetic_atom": -0.4}, {"order": "spins opposed in 2/3 of the Co–Co pairs at 5.67 Å and 1/3 at 5.96 Å", "energy_meV_per_magnetic_atom": -0.4}, {"order": "parallel spins", "energy_meV_per_magnetic_atom": 0}]}, "structure": {"cell": {"a": 6.35, "c": 27.091}, "sites": [["Tl", "3a", 0, 0, 0], ["Bi", "3b", 0, 0, 0.5], ["Co", "6c", 0, 0, 0.2534], ["Cl", "6c", 0, 0, 0.3346], ["Cl", "18f", 0.0184, 0.3585, 0.558]], "relaxed_in": "r²SCAN+U+rVV10 (U = 2.3 eV on Co)", "starting_structure": "a calculated one from the Alexandria database"}, "ground_state": {"method": "r²SCAN+U+rVV10", "program": "dft", "energy_above_hull_meV_per_atom": 73}, "notes_on_the_results": {"notes": ["By their coarse meshes of k-points, the list's energies can be several meV off.", "The lowest orders that were compared lie within 1 meV per magnetic atom of each other, so in this method the crystal would order only below about 10 K, if at all, unless other pairs of spins couple more strongly.", "Spins are opposed in all of the Co–Co pairs at 5.67 Å and in all at 5.96 Å. The spins form alternating (001) layers, 4.3 to 4.7 Å apart.", "This is the lowest state found from nine collinear starts. The list's distances and energies, per Co, are from rougher runs with fewer k-points, on the structure relaxed from parallel spins. With the full k-points, and relaxed only where that promised a gain, this state lies 0.6 meV per Co below parallel spins. Relaxing this order promised next to no gain, so its structure is the one to which the parallel start relaxed. The list leaves out further states, from 0.0 up.", "The electrons with a U may settle in several states, and this is the lowest that a search found in this cell."]}}